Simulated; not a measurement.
{"step": "cyclo[CCCHCHCHCHCHCH]* → CHCHCHCHCCCHCH*", "face": "IrSi(011)", "about": "Part of a network of reactions for the thermal atomic layer deposition of IrSi on itself. The slab was cut from the crystal at rev-vdW-DF2's lattice (a = 5.556, b = 3.295, c = 6.265 Å), and is 7.4 Å thick, with its lowest 50% of atoms held and Si outermost. In rev-vdW-DF2 it had the lowest surface energy, by only 1 to 3%, of 38 endings of 9 low-index faces that aren't polar, each in its smallest cell, at chemical potentials midway between those of the film's equilibria with its two neighbouring solids. In rev-vdW-DF2's tests of this slab with Cl, CO and an adatom, a finer k-mesh than the energies' moved an energy of adsorption by up to 0.03 eV (1.6%), and more held layers by 0.07 eV (4.1%), where the percentages are of those energies' mean size.", "method": "Plane-wave PAW DFT in our DFT code. rev-vdW-DF2 made the structures and vibrations, from starts that learned potentials proposed, and r²SCAN+rVV10, optB88-vdW and RPBE are single points on those structures. optB88-vdW is close kin to rev-vdW-DF2, so their agreement shows little, and RPBE has no dispersion, so it binds large fragments too weakly. A star marks what is adsorbed. Each fragment is alone in its cell on a clean face, where a film that grows is crowded and rough. Energies are electronic, with no zero-point energy unless they say so. The slab is Ir48Si48, with its lowest 48 atoms held, in a cell of 1.57 nm² by 25 Å, with a dipole correction. Its k-mesh is 2×2 shifted for structures and 2×2 shifted for energies, which are extrapolated from a Gaussian smearing of 0.2 eV. Each energy had a search for lower electronic states. rev-vdW-DF2's also tested for a magnet, and the other methods have spin only where it found one. Wavenumbers are with the slab held still, so by the reduced mass the stretch of a bond to one of its atoms is too low, by up to about half where that atom is much the lighter. Reactants and products are each at their lowest found, and apart, from runs that aren't among those timed here. Atoms count as bonded within 1.22 times the sum of their covalent radii plus 0.1 Å, and hollows of different stacking aren't told apart.", "search": "The learned potential PET-MAD began 18 scans and 40 guesses with the bonds half made, and refined the lowest, which it also tried at 24 other places. Another learned potential climbed from 32 copies of the lowest tops. DFT tried 1 of the lowest paths, and a lower one may exist. Moves between sites and conformers are taken to be faster than the step. One calculator jumped between all these structures, which is the likely cause of any warning on its trajectory's energy.", "known_errors": ["Against 15 barriers of small molecules on Ru, Rh, Ir and NiAl, derived from measurements (three are those of functionals that match molecular beams, one of them RPBE), the mean absolute error was 0.41 eV (46% of the mean size) in rev-vdW-DF2, 0.50 (55%) in r²SCAN+rVV10, 0.35 (39%) in optB88-vdW and 0.16 (18%) in RPBE. On average rev-vdW-DF2 put the 7 from the gas 0.56 eV (77%) too low, the 5 splittings on the surface 0.29 eV (31%) too low and the 3 recombinations 0.28 eV (22%) too high. In rev-vdW-DF2, 29 differences between them of over 0.2 eV (0.87 on average) were 58% off, and 86% had the right sign. So rev-vdW-DF2 missed our pass mark (0.2 eV and 25%, with differences under 50% off and 85% right in sign). RPBE met it. Trends between faces are barely tested. No measured case had a halogen, a precursor or a large ligand, or was on Mo or a silicide.", "A random 162 steps were searched again on PET-MAD alone, about three times as hard and from another seed. In rev-vdW-DF2 its top was over 0.1 eV lower (about 14% of a typical barrier) in 24, and that much higher in 11. Only 10 of the lower ones were converged saddles that lead to the products, and those were at most 0.5 eV lower.", "As a test of the program alone, VASP made r²SCAN+rVV10 single points on the same structures for 1099 steps of smaller fragments without spin. Its barriers differed from our DFT code's by a mean 0.004 eV (0.6% of their mean size), and by at most 0.03."], "outcome": "The top is a saddle that was converged on DFT's forces, with a negative curvature along its mode. DFT relaxations from its two sides gave the structures before and after it. Those could stop at 0.05 eV/Å, so either may be a shelf and no true minimum.", "top_above_the_reactants_eV": {"rev-vdW-DF2": 1.37, "r²SCAN+rVV10": 1.44, "optB88-vdW": 1.26, "RPBE": 1.06, "range": "0.38 eV, 30% of their mean size (0.18 eV without RPBE)"}, "reaction_energy_eV": {"rev-vdW-DF2": -0.41, "r²SCAN+rVV10": -0.6, "optB88-vdW": -0.41, "RPBE": -0.55, "range": "0.19 eV, 39% of their mean size (0.19 eV without RPBE)", "signs": "agree"}, "rates": {"about": "By transition-state theory, at kT/h over the highest in free energy of the top and the two sides, with no tunnelling, diffusion or count of equivalent paths. Where two fragments meet, a constant is per site, and is to be multiplied by both coverages. The adsorbate's atoms vibrate harmonically on a rigid slab, with imaginary modes and those under 50 cm⁻¹ raised to that, which understates the entropy of what is loosely bound.", "°C": [200, 300, 400], "forward": {"rev-vdW-DF2_zero_point_change_to_the_top_eV": -0.06, "rev-vdW-DF2_prefactor_over_the_top_at_300_°C_per_s": "2.7e+13", "log10_rate_constant_per_s": {"rev-vdW-DF2": [-0.6, 2.0, 3.7], "r²SCAN+rVV10": [-1.3, 1.3, 3.2], "optB88-vdW": [0.6, 2.9, 4.5], "RPBE": [2.8, 4.7, 6.1], "range": [4.1, 3.4, 2.9], "range_without_RPBE": [1.9, 1.6, 1.3]}}, "backward": {"rev-vdW-DF2_zero_point_change_to_the_top_eV": 0.01, "rev-vdW-DF2_prefactor_over_the_top_at_300_°C_per_s": "1.9e+13", "log10_rate_constant_per_s": {"rev-vdW-DF2": [-5.7, -2.4, 0.0], "r²SCAN+rVV10": [-8.5, -4.7, -2.0], "optB88-vdW": [-4.6, -1.5, 0.7], "RPBE": [-3.9, -0.9, 1.2], "range": [4.6, 3.8, 3.2], "range_without_RPBE": [3.9, 3.2, 2.7]}}}, "in_rev-vdW-DF2": {"apart": {"cyclo[CCCHCHCHCHCHCH]*": "C to 1 Ir (×3); C to 1 Ir and 1 Si; C to 1 Si", "CHCHCHCHCCCHCH*": "C to 1 Si (×2); C to 1 Ir and 1 Si (×2); C to 1 Ir"}, "along_the_path": {"before": {"eV_against_the_top_on_the_structures_mesh": -0.9, "parting_C5–C7_Å": 1.51, "bonded": "C to 1 Si (×2); C to 1 Ir"}, "top": {"eV_against_the_top_on_the_structures_mesh": 0.0, "parting_C5–C7_Å": 2.03, "bonded": "C to 1 Si (×2); C to 1 Ir (×2)"}, "after": {"eV_against_the_top_on_the_structures_mesh": -0.78, "parting_C5–C7_Å": 3.37, "bonded": "C to 1 Si (×2); C to 1 Ir (×2)"}}, "at_the_top": {"bonds_to_the_slab_Å": {"C1–Si(s)": [1.88], "C2–Ir(s)": [2.05], "C5–Ir(s)": [2.16], "C7–Si(s)": [1.9]}, "own_bonds_Å": {"C1–C2": 1.42, "C2–C3": 1.39, "C3–C5": 1.42, "C7–C9": 1.43, "C9–C11": 1.39, "C1–C13": 1.39, "C11–C13": 1.42}, "bader_charge_e": -1.55, "bader_charges_e": {"C1": -0.65, "C2": -0.19, "C3": -0.01, "C5": -0.16, "C7": -0.65, "C9": -0.01, "C11": -0.02, "C13": -0.01}, "work_function_eV": {"clean": 4.95, "with_it": 4.63}, "d_band_centre_of_the_bonded_atoms_when_clean_eV": -2.11, "largest_move_of_a_slab_atom_Å": 0.25, "wavenumbers_cm-1": "396i 76 123 159 193 259 317 338 373 412 446 467 513 562 637 700 714 782 845 868 883 912 944 966 991 1094 1137 1183 1216 1237 1277 1328 1407 1413 1460 1513 2971 2992 3008 3023 3029 3047", "structure_Å": "C1 0.00 0.00 1.73; C2 1.19 0.52 1.16; C3 2.22 1.15 1.86; H4 2.43 0.81 2.89; C5 2.58 2.46 1.49; H6 3.28 2.98 2.15; C7 0.81 3.28 2.05; H8 1.13 4.33 2.11; C9 0.26 2.82 3.28; H10 0.31 3.56 4.10; C11 -0.35 1.63 3.64; H12 -0.80 1.64 4.64; C13 -0.59 0.44 2.91; H14 -1.44 -0.16 3.28; Si(s) -0.89 -0.53 0.16; Ir(s) 1.04 0.71 -0.88; Ir(s) 2.67 3.17 -0.56; Si(s) 0.35 3.00 0.23"}}, "run_times": ["a search for a fragment's poses with the learned potential PET-MAD (110 atoms): 931 s on 16 vCPUs (AMD EPYC).", "a search for a step's saddles with the learned potential PET-MAD (110 atoms): 990 s on 16 vCPUs (AMD EPYC).", "rev-vdW-DF2 search for a saddle and its ends in our DFT code, with the learned potential PET-MAD choosing the steps (110 atoms): 571 s on 16 vCPUs (AMD EPYC).", "rev-vdW-DF2 relaxation of a slab in our DFT code (96 atoms): 55 s on 16 vCPUs (AMD EPYC).", "rev-vdW-DF2 single point on a slab in our DFT code, with a search for lower electronic states, 3 runs (96 to 110 atoms): 29 to 266 s each on 16 vCPUs (AMD EPYC).", "r²SCAN+rVV10 single point on a slab in our DFT code, with a search for lower electronic states, 2 runs (96 to 110 atoms): 116 to 226 s each on 16 vCPUs (AMD EPYC, Intel Xeon).", "optB88-vdW single point on a slab in our DFT code, with a search for lower electronic states, 2 runs (96 to 110 atoms): 31 to 42 s each on 16 vCPUs (AMD EPYC).", "RPBE single point on a slab in our DFT code, with a search for lower electronic states, 2 runs (96 to 110 atoms): 21 to 115 s each on 16 vCPUs (AMD EPYC, Intel Xeon).", "searches for saddles and their ends with a learned potential, and not DFT (110 atoms): 23 s on one shared H100.", "rev-vdW-DF2 force constants of an adsorbate by finite differences in our DFT code, 3 runs (110 atoms): 610 to 1,569 s each on 16 vCPUs (AMD EPYC, Intel Xeon)."]}